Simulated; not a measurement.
{"formula": "ScMo6S8", "space_group": "R-3", "property": "orbital make-up of the electronic states", "method": {"name": "r²SCAN, with Löwdin's projections of the states", "program": "our DFT code", "known_error": "In our tests on 61 crystals, our DFT code and VASP agreed within 0.05 eV on a centre and 1 point on a share nine times in ten, but another choice of orbitals often changes a share by 10 to 60% of itself, and typically moves a centre by 0.1 eV, or by 0.3 for an early metal's d and 0.7 for a metal's p."}, "notes": ["Our DFT code projects the states on free atoms' orbitals, made orthogonal by Löwdin's method, and our own script averages over energy, so counts and shares are approximate.", "A shell's centre is the mean energy of the middle 80% of its filled states, over all its element's atoms, and its marks are the means around their 10% and 90% points. Its count includes its share of the bonds, so a formally empty shell has one too.", "Energies are from the Fermi level, and states are counted down to −17 eV. A shell may have gaps between its marks, so its centre is a mean and needn't be a level. Weight in a distant band can pull a mark far out, and the centre too.", "Densities of states are of both spins, and are converged to about 5%, except beside narrow peaks and in dips. Those at the Fermi level are averaged over about 0.1 eV, so beside a steep edge they take in its tail.", "The rest of the states lies in shells that aren't named, such as most elements' outer s, or in no orbital, as between the atoms. Most metals' empty p shells aren't projected on, so their neighbours' counts and shares take in part of that weight.", "The d shell of Sc is wide enough to take in part of the neighbours' states, so its weight in the filled states and at the Fermi level can be too high."], "values": {"filled_shells": {"Sc 3d": {"electrons_per_atom": 1.5, "centre_eV": -3.16, "lower_mark_eV": null, "upper_mark_eV": -0.4}, "Mo 4d": {"electrons_per_atom": 5.2, "centre_eV": -2.68, "lower_mark_eV": -7.0, "upper_mark_eV": -0.5}, "S 3p": {"electrons_per_atom": 4.5, "centre_eV": -3.97, "lower_mark_eV": -6.0, "upper_mark_eV": -1.6}}, "states_at_the_fermi_level_per_eV_per_atom": 0.32, "mean_states_per_eV_per_atom_in_ranges_from_the_fermi_level": {"−1.5 to 0 eV": 0.74, "−0.3 to 0 eV": 0.57, "0 to 0.3 eV": 0.22, "0 to 1.5 eV": 0.32}, "shares_at_the_fermi_level_percent": {"Mo 4d": 67, "S 3p": 24, "Sc 3d": 4, "the rest": 4}, "states_at_the_fermi_level_per_eV_per_atom_of_its_element": {"Sc 3d": 0.21, "Mo 4d": 0.54, "S 3p": 0.15}}, "structure": {"cell": {"a": 9.144, "c": 11.024}, "sites": [["Sc", "3a", 0, 0, 0], ["Mo", "18f", 0.0192, 0.176, 0.3996], ["S", "6c", 0, 0, 0.2298], ["S", "18f", 0.0026, 0.6192, 0.748]], "relaxed_in": "r²SCAN", "starting_structure": "a calculated one from the Alexandria database"}, "ground_state": {"method": "r²SCAN", "program": "our DFT code", "energy_above_hull_meV_per_atom": 29, "magnetic_order": "none"}, "notes_on_the_results": {"notes": ["Part of Sc 3d lies far down, among the s bands, which pull its lower mark down to −8.9 eV, so that isn't given as a value.", "Within 1.5 eV of the Fermi level the density of states, per eV and atom and averaged over about 0.1 eV, is highest (1.20) at the upper end of that range. Unaveraged, it is under 0.002, as in a gap or a very light band, from about +0.28 to +0.93 eV.", "The remaining notes are on the crystal's structure and ground state.", "The crystal lies 29 meV per atom above another structure of this formula, one built by analogy with a form of LaMo₆S₈, in space group P1.", "The ground state's Fermi level lies about 0.2 eV below a gap of about 0.7 eV, with 1 hole between them for every 15 atoms."]}, "run_times": {"this_property": ["Our DFT code, r²SCAN single point with density of states (15 atoms, 6×6×6 k-mesh, 10×10×10 k-mesh for the density of states): 23 s on 16 vCPUs (AMD EPYC)."]}}